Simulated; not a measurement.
{"fragment": "H", "formula": "H", "covered_by": "Zn*, 16 in the cell, or 15.5 a nm²", "face": "Ir(111)", "about": "Part of a network of reactions for the thermal atomic layer deposition of Ir on itself. The slab was cut from the crystal at rev-vdW-DF2's lattice (a = 3.859 Å), and is 11.1 Å thick, with its lowest 67% of atoms held. In rev-vdW-DF2's tests of this slab with Cl, CO and an adatom, a finer k-mesh than the energies' moved an energy of adsorption by up to 0.02 eV (1.0%), a wider cell (where the site was the same) by 0.05 eV (2.3%), and more held layers by 0.06 eV (2.9%), where the percentages are of those energies' mean size.", "method": "Plane-wave PAW DFT in our DFT code. rev-vdW-DF2 made the structures and vibrations, from starts that learned potentials proposed, and r²SCAN+rVV10, optB88-vdW and RPBE are single points on those structures. optB88-vdW is close kin to rev-vdW-DF2, so their agreement shows little. RPBE has no dispersion, so it binds large fragments too weakly, to the slab and to each other. A star marks what is adsorbed. Energies are electronic, with no zero-point energy unless they say so. PET-MAD ran with D3 dispersion. The slab is Ir96, with its lowest 64 atoms held, in a cell of 1.03 nm² by 27.5 Å, with a dipole correction. Its k-mesh is 2×2 shifted for structures and 3×3 shifted for energies, which are extrapolated from a Gaussian smearing of 0.2 eV. Each energy had a search for lower electronic states. rev-vdW-DF2's also tested for a magnet, and the other methods have spin only where it found one. In a bond or a structure the slab's atoms are marked (s) and the layer's (l), and z is from the slab's highest atom under the layer alone. Atoms count as bonded within 1.22 times the sum of their covalent radii plus 0.1 Å, and hollows of different stacking aren't told apart. Wavenumbers are with the slab held still, so by the reduced mass the stretch of a bond to one of its atoms is too low, by up to about half where that atom is much the lighter. The layer is held still too, so the stretch of a heavy atom's bond to one of its light atoms can be several times too low. The layer serves as the surface. Its atoms stay near their places in the lowest arrangement found in which all touch the slab, and none of the slab's moves by over about 1.8 Å. Each energy is taken against that layer alone. Whatever the equation names is added to the whole layer. Whether such a layer would form, or last at a process's temperature, isn't tested here.", "the_layer_alone_in_rev-vdW-DF2": {"copies_by_their_bonds": {"Zn to 3 Ir": 16}, "contacts_of_bonding_length_between_copies": {"Zn–Zn": 48}}, "known_errors": ["Against 9 binding energies of H, O and small molecules on Ru, Rh and Ir, derived from measurements, the mean absolute error was 0.33 eV (29% of the mean size) in rev-vdW-DF2, 0.49 (43%) in r²SCAN+rVV10, 0.33 (29%) in optB88-vdW and 0.29 (25%) in RPBE. In rev-vdW-DF2, all of them were too strong. RPBE's error is mostly that of NH₃ and two alkanes, which it binds too weakly or not at all. In rev-vdW-DF2, 7 differences between them of over 0.2 eV (0.61 on average) were 25% off, and 100% had the right sign. So rev-vdW-DF2 missed our pass mark (0.2 eV and 25%, with differences under 50% off and 85% right in sign). Trends between faces are barely tested. No measured case had a halogen, a precursor or a large ligand, or was on Mo or a compound.", "That check is of clean faces. Among spectators only two values were checked, water's binding among O on Ru and CO's barrier to burning among O on Rh (with 0.44 of a layer, against the measured 0.5), and the mean absolute error was 0.18 eV (20% of the mean size) in rev-vdW-DF2, 0.33 (37%) in r²SCAN+rVV10, 0.18 (21%) in optB88-vdW and 0.27 (30%) in RPBE. These are too few for a pass.", "A lower arrangement may exist. A fragment that is no step's reactant has seldom had such a start.", "Of 161 random states and tops on covered faces, a search twice as long from another seed found one lower by over 0.1 eV for 29 (18%), by 1.12 eV at most, and only a higher one for 25. It found one for 1 of the 2 that had none.", "In 14 random cases with no spin in the narrower cells, VASP's r²SCAN+rVV10 gave the saddles' heights over their two ends within 0.008 eV of this program's on average (1.0% of their mean size), and 0.04 eV at worst."], "search": "The learned potential PET-MAD relaxed 32 starts. Another learned potential relaxed the lowest again, with more starts. DFT relaxed 4 of the proposed structures.", "reaction": "0.5 H2(g) → H*", "its_energy_eV": {"covered": {"rev-vdW-DF2": 0.41, "r²SCAN+rVV10": 0.28, "optB88-vdW": 0.44, "RPBE": 0.54, "range": "0.26 eV, 62% of their mean size (0.16 eV without RPBE)", "signs": "agree"}, "clean": {"rev-vdW-DF2": -0.5, "r²SCAN+rVV10": -0.62, "optB88-vdW": -0.47, "RPBE": -0.37}}, "rise_from_the_clean_face_eV": {"rev-vdW-DF2": 0.91, "r²SCAN+rVV10": 0.9, "optB88-vdW": 0.91, "RPBE": 0.91, "range": "0.01 eV, 1% of their mean size (0.01 eV without RPBE)", "signs": "agree"}, "in_rev-vdW-DF2": {"bonded": "H to 3 Zn", "bonded_on_the_clean_face": "H to 1 Ir", "bonds_to_the_slab_Å": {"H1–Zn(l)": [1.89, 1.9, 1.9]}, "bader_charge_e": -0.37, "work_function_eV": {"the_layer_alone": 4.69, "with_it": 4.65}, "wavenumbers_cm-1": "423 440 951", "structure_Å": "H1 0.00 0.00 3.24; Zn(l) 0.01 -1.60 2.20; Zn(l) -1.37 0.79 2.21; Zn(l) 1.38 0.78 2.20"}, "run_times": ["a search for a fragment's layers with the learned potential PET-MAD (118 atoms): 1,803 s on 16 vCPUs (AMD EPYC).", "anneals by molecular dynamics, and relaxations with a learned potential, and not DFT (112 atoms): 116 s on one shared H100.", "relaxations with a learned potential, and not DFT, 2 runs (112 to 113 atoms): 1 to 3 s each on one shared H100.", "rev-vdW-DF2 relaxation of a slab in our DFT code, 6 runs (112 to 113 atoms): 71 to 170 s each on 16 vCPUs (AMD EPYC, Intel Xeon).", "rev-vdW-DF2 single point on a slab in our DFT code, with a search for lower electronic states, 4 runs (112 to 113 atoms): 72 to 1,618 s each on 16 vCPUs (AMD EPYC, Intel Xeon).", "a search for a fragment's poses with the learned potential PET-MAD (113 atoms): 116 s on 16 vCPUs (Intel Xeon).", "r²SCAN+rVV10 single point on a slab in our DFT code, with a search for lower electronic states, 2 runs (112 to 113 atoms): 218 to 484 s each on 16 vCPUs (AMD EPYC).", "optB88-vdW single point on a slab in our DFT code, with a search for lower electronic states, 2 runs (112 to 113 atoms): 79 to 153 s each on 16 vCPUs (AMD EPYC).", "RPBE single point on a slab in our DFT code, with a search for lower electronic states, 2 runs (112 to 113 atoms): 53 to 82 s each on 16 vCPUs (AMD EPYC).", "rev-vdW-DF2 force constants of an adsorbate by finite differences in our DFT code (113 atoms): 195 s on 16 vCPUs (AMD EPYC)."]}